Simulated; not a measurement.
{"formula": "CsRe3O6F10", "space_group": "P-1", "property": "elastic stiffness", "method": {"name": "r²SCAN, from the stresses under strains of about 1% with the atoms relaxed, at 0 K", "program": "dft", "known_error": "In our tests of r²SCAN on semiconductors and insulators without moments, the bulk modulus was typically 6% from the measured one (167 crystals), and the shear modulus 4%, mostly too high (57)."}, "notes": ["The constants are the independent ones, in Voigt's notation, with x along a and y in the plane of a and b.", "The first three moduli are a polycrystal's, as Hill's means of Reuss's and Voigt's bounds, and they give the sound speeds and the Debye temperature. The hydrostatic bulk modulus is a single crystal's, in the limit of zero pressure. The minimum conductivity is Cahill's estimate of what vibrations alone would carry in the same solid fully disordered, at high temperature, and isn't the crystal's.", "An elastically stable crystal can still have unstable vibrations.", "The values leave out spin–orbit coupling.", "The remaining notes are on the crystal's structure and ground state.", "The gap of a halide in r²SCAN is typically 25 to 35% too narrow, by our tests.", "With spin–orbit coupling a gap in r²SCAN is usually too narrow, so it needn't be nearer the real one than the gap without."], "caution": "The crystal's structure or ground state is in some doubt; see the notes after the results.", "values": {"bulk_modulus_GPa": 10.0, "shear_modulus_GPa": 5.3, "young_modulus_GPa": 13.6, "poisson_ratio": 0.27, "elastically_stable": true, "elastic_constants_GPa": {"C11": 15.7, "C12": 5.2, "C13": 9.0, "C22": 18.7, "C23": 5.7, "C33": 18.8, "C44": 5.4, "C55": 7.4, "C66": 4.4, "C14": 0.7, "C15": -1.3, "C16": 1.5, "C24": 2.3, "C25": -0.3, "C26": -0.4, "C34": -0.6, "C35": -0.9, "C36": 0.5, "C45": 0.9, "C46": -0.2, "C56": 0.6}, "density_g_per_cm3": 4.83, "hydrostatic_bulk_modulus_GPa": 9.8, "bulk_modulus_bounds_GPa": [9.8, 10.3], "shear_modulus_bounds_GPa": [5.0, 5.7], "universal_anisotropy_index": 0.7, "bulk_over_shear_modulus": 1.88, "young_moduli_along_x_y_z_GPa": [10.3, 15.3, 12.8], "linear_compressibilities_along_x_y_z_per_TPa": [42.6, 37.6, 21.9], "longitudinal_sound_speed_km_per_s": 1.89, "transverse_sound_speed_km_per_s": 1.05, "mean_sound_speed_km_per_s": 1.17, "debye_temperature_K": 136, "minimum_lattice_thermal_conductivity_W_per_m_K": 0.34}, "structure": {"cell": {"a": 7.232, "b": 9.898, "c": 10.39, "alpha": 114.92, "beta": 90.87, "gamma": 93.17}, "sites": [["Cs", "2i", 0.1884, 0.2106, 0.1201], ["Re", "2i", 0.2389, 0.4777, 0.6703], ["Re", "2i", 0.2605, 0.7216, 0.1175], ["Re", "2i", 0.2821, 0.8699, 0.6384], ["O", "2i", 0.2255, 0.4113, 0.4924], ["O", "2i", 0.2664, 0.8322, 0.2919], ["O", "2i", 0.2955, 0.3294, 0.6969], ["O", "2i", 0.3133, 0.5544, 0.1108], ["O", "2i", 0.355, 0.0186, 0.6111], ["O", "2i", 0.3843, 0.7276, 0.5108], ["F", "2i", -0.006, 0.3265, 0.9093], ["F", "2i", 0.013, 0.5348, 0.3023], ["F", "2i", 0.0517, 0.8301, 0.5449], ["F", "2i", 0.1358, 0.9668, 0.8023], ["F", "2i", 0.1693, 0.6865, 0.6914], ["F", "2i", 0.1957, 0.8701, 0.0525], ["F", "2i", 0.239, 0.6017, 0.8871], ["F", "2i", 0.4582, 0.8912, 0.7804], ["F", "2i", 0.4739, 0.5722, 0.6994], ["F", "2i", 0.5023, 0.2284, 0.9226]], "relaxed_in": "r²SCAN", "starting_structure": "a measured one from the Crystallography Open Database"}, "ground_state": {"method": "r²SCAN", "program": "dft", "energy_above_hull_meV_per_atom": 0, "magnetic_order": "none"}, "notes_on_the_results": {"notes": ["The remaining notes are on the crystal's structure and ground state.", "The ground state's band edges weren't searched for again with spin–orbit coupling, so its gap with that may be too wide."]}, "run_times": {"this_property": ["r²SCAN relaxation in a fixed cell for the elastic constants, 13 runs (40 atoms, 36 k-points): from 40 s (1 step) to 1.9 min (7 steps) on 16 vCPUs (Intel Xeon), summing to 17 min."]}}